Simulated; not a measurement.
{"fragment": "RhCl2", "formula": "RhCl2", "face": "Rh(211)", "about": "Part of a network of reactions for the thermal atomic layer deposition of Rh on itself. The slab was cut from the crystal at rev-vdW-DF2's lattice (a = 3.811 Å), and is 8.4 Å thick, with its lowest 50% of atoms held. It has (111) terraces three atoms wide, between (100) steps. In rev-vdW-DF2's tests of this slab with Cl, CO and an adatom, a finer k-mesh than the energies' moved an energy of adsorption by up to 0.02 eV (1.3%), a wider cell (where the site was the same) by 0.006 eV (0.4%), and more held layers by 0.03 eV (1.7%), where the percentages are of those energies' mean size. The clean slab has no moment in rev-vdW-DF2, but r²SCAN+rVV10 has a magnetic state that is 2 meV an atom lower, which isn't used.", "method": "Plane-wave PAW DFT. rev-vdW-DF2 made the structures and vibrations, from starts that learned potentials proposed, and r²SCAN+rVV10, optB88-vdW and RPBE are single points on those structures. optB88-vdW is close kin to rev-vdW-DF2, so their agreement shows little, and RPBE has no dispersion, so it binds large fragments too weakly. A star marks what is adsorbed. Each fragment is alone in its cell on a clean face, where a film that grows is crowded and rough. Energies are electronic, with no zero-point energy unless they say so. The slab is Rh72, with its lowest 36 atoms held, in a cell of 1.07 nm² by 25 Å, with a dipole correction. Its k-mesh is 2×2 shifted for structures and 3×3 for energies, which are extrapolated from a Gaussian smearing of 0.2 eV. Each energy had a search for lower electronic states. rev-vdW-DF2's also tested for a magnet, and the other methods have spin only where it found one. Free molecules and solids were relaxed in rev-vdW-DF2 too, in cells and meshes of their own, and each method has one cutoff for them and the slab. Atoms count as bonded within 1.22 times the sum of their covalent radii plus 0.1 Å, and hollows of different stacking aren't told apart. Wavenumbers are with the slab held still, so by the reduced mass the stretch of a bond to one of its atoms is too low, by up to about half where that atom is much the lighter.", "search": "The learned potential PET-MAD relaxed 112 starts, which were made by docking it at random sites. It then tried 64 changes to the lowest. Another learned potential relaxed 144 more starts. DFT relaxed 5 of the proposed structures.", "known_errors": ["Against 9 binding energies of H, O and small molecules on Ru, Rh and Ir, derived from measurements, the mean absolute error was 0.33 eV (29% of the mean size) in rev-vdW-DF2, 0.49 (43%) in r²SCAN+rVV10, 0.33 (29%) in optB88-vdW and 0.29 (25%) in RPBE. In rev-vdW-DF2, all of them were too strong. RPBE's error is mostly that of NH₃ and two alkanes, which it binds too weakly or not at all. In rev-vdW-DF2, 7 differences between them of over 0.2 eV (0.61 on average) were 25% off, and 100% had the right sign. So rev-vdW-DF2 missed our pass mark (0.2 eV and 25%, with differences under 50% off and 85% right in sign). Trends between faces are barely tested. No measured case had a halogen, a precursor or a large ligand, or was on Mo or a compound.", "In all 26 whole reactions that were checked against tabulated enthalpies (of metal halides, carbonyls and RuO₄), all four methods put the way from the gaseous precursor to the film too far uphill, by a mean 1.6 to 1.9 eV a molecule (47% to 57% of the mean size). Their spread doesn't show this error, and how it's shared among the steps is unknown.", "A random 75 early fragments were searched again, about three times as hard and from another seed. In rev-vdW-DF2 that found a state over 0.1 eV lower (3% of a mean formation energy) in 6 of them, by at most 0.8 eV. The larger ones among them had had about 50 to 65 starts on PET-MAD, where later ones have 112."], "first_starts_that_became_something_else_on_PET-MAD": {"RhCl* + Cl*": 20}, "formation_energy_eV": {"reaction": "Rh(solid) + 2 HCl(g) → RhCl2* + H2(g)", "rev-vdW-DF2": -2.42, "r²SCAN+rVV10": -2.8, "optB88-vdW": -2.48, "RPBE": -1.46, "range": "1.34 eV, 59% of their mean size (0.38 eV without RPBE)", "signs": "agree"}, "in_rev-vdW-DF2": {"bonded": "Rh to 5 Rh; Cl to 1 Rh; Cl to 2 Rh", "bonds_to_the_slab_Å": {"Rh1–Rh(s)": [2.55, 2.62, 2.62, 2.72, 2.75], "Cl2–Rh(s)": [2.42], "Cl3–Rh(s)": [2.41, 2.45]}, "own_bonds_Å": {"Rh1–Cl2": 2.41, "Rh1–Cl3": 2.46}, "bader_charge_e": -0.55, "bader_charges_e": {"Rh1": 0.24, "Cl2": -0.4, "Cl3": -0.39}, "work_function_eV": {"clean": 5.15, "with_it": 5.24}, "d_band_centre_of_the_bonded_atoms_when_clean_eV": -1.78, "largest_move_of_a_slab_atom_Å": 0.1, "wavenumbers_cm-1": "58 96 107 121 148 180 187 216 243", "poses_and_their_eV_above_it_on_the_structures_mesh": [["Rh to 5 Rh; Cl to 1 Rh; Cl to 2 Rh", 0.0], ["Rh to 5 Rh; Cl to 2 Rh; Cl to 1 Rh", 0.0], ["Rh to 5 Rh; Cl to 1 Rh (×2)", 0.09], ["Rh to 4 Rh; Cl to 2 Rh; Cl to 1 Rh", 0.41]], "structure_Å": "Rh1 0.00 0.00 0.76; Cl2 2.28 -0.09 1.54; Cl3 -1.41 -1.55 2.05; Rh(s) -1.15 0.93 -1.39; Rh(s) 0.96 -0.82 -1.45; Rh(s) 1.26 1.75 -0.71; Rh(s) -2.54 -0.79 0.06; Rh(s) -0.44 -2.58 0.05; Rh(s) 3.37 0.02 -0.62"}, "run_times": ["a search for a fragment's poses with the learned potential PET-MAD (75 atoms): 397 s on 16 vCPUs (Intel Xeon).", "relaxations with a learned potential, and not DFT (75 atoms): 16 s on one shared H100.", "rev-vdW-DF2 relaxation of a slab, 6 runs (72 to 75 atoms): 34 to 528 s each on 16 vCPUs (AMD EPYC, Intel Xeon).", "rev-vdW-DF2 single point on a slab, with a search for lower electronic states, 4 runs (72 to 75 atoms): 25 to 931 s each on 16 vCPUs (AMD EPYC, Intel Xeon).", "r²SCAN+rVV10 single point on a slab, with a search for lower electronic states, 2 runs (72 to 75 atoms): 122 to 167 s each on 16 vCPUs (AMD EPYC).", "optB88-vdW single point on a slab, with a search for lower electronic states, 2 runs (72 to 75 atoms): 38 to 147 s each on 16 vCPUs (AMD EPYC, Intel Xeon).", "RPBE single point on a slab, with a search for lower electronic states, 2 runs (72 to 75 atoms): 29 to 35 s each on 16 vCPUs (AMD EPYC).", "rev-vdW-DF2 force constants of an adsorbate by finite differences in the DFT code (75 atoms): 923 s on 16 vCPUs (Intel Xeon)."]}